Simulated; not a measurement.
{"formula": "FeHfTaO6", "space_group": "P4_2nm", "property": "relaxed structure and formation energy", "method": {"name": "r²SCAN+U (U = 2.5 eV on Fe)", "program": "dft", "known_error": "On oxides and halides with a U in our tests, it missed measured formation enthalpies by 0.03 eV per atom and volumes by 1% on average. Its competing phases and elements may have used any of our builds. Put on one zero, their energies agreed within 0.13 meV per atom in nine of ten, but about one magnetic run in fifty ended in another state."}, "notes": ["A learned potential took the relaxation's first steps, and DFT finished it. No distortion of lower symmetry was looked for, except any that an order of spins or orbitals brings, so the crystal may be unstable against one.", "The values with spin–orbit coupling rest on a further run, with no atom moved and the spins started along c. All the others leave it out.", "The hull is built from a list of measured and predicted phases of these elements, in the same method. Most of those were relaxed by a learned potential and then loosely by DFT, which in a few left the potential's cell as it was.", "The energies of the metals with a U, and of O₂, F₂ and Cl₂, each have a shift that is fitted to measured formation enthalpies.", "A label such as O1 counts that element's sites, in the structure's order.", "Our list of phases has no other structure of this formula, so none was compared.", "Its gap is called direct or indirect in the zone of the magnetic cell, which is twice as large as the crystal's primitive cell and folds its bands.", "In our tests on oxides, the gap in r²SCAN with a U missed measured ones by 0.5 eV on average, and was about as often too wide as too narrow.", "r²SCAN+U can choose the wrong magnetic order, or give one to a crystal that really has none."], "values": {"formation_energy_eV_per_atom": -2.996, "energy_above_hull_meV_per_atom": 32, "band_gap_eV": 2.59, "gap_is_direct": false, "least_direct_gap_eV": 2.63, "density_g_per_cm3": 8.11, "volume_Å3_per_atom": 11.63, "magnetic_order": "antiferromagnetic", "kind_of_order_is_decided_in_this_method": true, "net_moment_μB_per_formula_unit": 0.0, "formation_energy_with_spin_orbit_eV_per_atom": -2.993, "band_gap_with_spin_orbit_eV": 2.57, "dimensions_of_bonding": 3, "is_polar": true, "nearest_neighbours_Å": {"Ta–O": 1.98, "Fe–O": 2.03, "Hf–O": 2.07}, "neighbours": {"Fe": "6 O (2 at 2.03 and 4 at 2.04 Å) [FeO₆ octahedron, angles 78 to 100°]", "Hf": "6 O (4 at 2.07 and 2 at 2.10 Å) [HfO₆ octahedron, angles 77 to 100°]", "Ta": "6 O (2 at 1.98, 2 at 1.99 and 2 at 2.00 Å) [TaO₆ octahedron, angles 80 to 98°]", "O1": "1 Ta at 1.99 Å, 1 Fe at 2.03 Å and 1 Hf at 2.07 Å", "O2": "1 Ta at 1.98 Å, 1 Fe at 2.04 Å and 1 Hf at 2.10 Å", "O3": "1 Ta at 2.00 Å, 1 Fe at 2.04 Å and 1 Hf at 2.07 Å"}, "shortest_distances_of_other_pairs_Å": {"Fe–Hf": 3.09, "Fe–Ta": 3.11, "Hf–Ta": 3.12}, "lowest_mixture_of_other_formulas": [{"formula": "FeTaO4", "space_group": "P2/c", "share_of_atoms": 0.667, "formation_energy_eV_per_atom": -2.592, "structure_is_from": "the Materials Project"}, {"formula": "HfO2", "space_group": "P2_1/c", "share_of_atoms": 0.333, "formation_energy_eV_per_atom": -3.9, "structure_is_from": "the Materials Project"}], "energy_above_that_mixture_meV_per_atom": 32}, "structure": {"cell": {"a": 4.739, "c": 9.316}, "sites": [["Fe", "2a", 0, 0, 0], ["Hf", "2a", 0, 0, 0.3317], ["Ta", "2a", 0, 0, 0.6661], ["O", "4c", 0.1908, 0.1908, 0.8303], ["O", "4c", 0.1962, 0.1962, 0.5076], ["O", "4c", 0.2021, 0.2021, 0.1643]], "relaxed_in": "r²SCAN+U (U = 2.5 eV on Fe)", "before_relaxation": {"source": "a calculated one from the Alexandria database", "space_group": "P4_2nm", "cell": {"a": 4.804, "c": 9.234}, "sites": [["Fe", "2a", 0, 0, 0], ["Hf", "2a", 0, 0, 0.3313], ["Ta", "2a", 0, 0, 0.6651], ["O", "4c", 0.1894, 0.1894, 0.835], ["O", "4c", 0.1927, 0.1927, 0.5082], ["O", "4c", 0.1998, 0.1998, 0.1635]]}}, "notes_on_the_results": {"notes": ["Through its 6 O, Fe shares edges with 1 Hf and 1 Ta, and corners with 4 Hf and 4 Ta. Through its 6 O, Hf shares edges with 1 Fe and 1 Ta, and corners with 4 Fe and 4 Ta. Through its 6 O, Ta shares edges with 1 Fe and 1 Hf, and corners with 4 Fe and 4 Hf.", "The formation energy is relative to Fe's fitted energy, hcp Hf, bcc Ta and O₂'s fitted energy.", "The relaxed crystal is itself among the listed phases, one from our own calculations.", "Occupations of the d shells' natural orbitals, out of 1 for each spin, with U = 2.5 eV on Fe: Fe, majority 1.00 × 3, 0.99 × 2 and minority 0.26, 0.23, 0.09, 0.08, 0.06."]}, "run_times": {"relaxation_and_ground_state": ["The learned potential PET-OMat, first guess at the structure, which DFT may not use (18 atoms): 12 s on 4 vCPUs (AMD EPYC).", "r²SCAN+U single point, 12 runs: from 9 s (18 atoms, 36 k-points, light settings) to 52 s (18 atoms, 192 k-points, spin-polarised) on 4 vCPUs (AMD EPYC), summing to 4.8 min.", "r²SCAN+U single point, 4 runs (36 atoms, spin-polarised): from 16 s (3×3×3 k-mesh, light settings) to 69 s (96 k-points) on 16 vCPUs (AMD EPYC), summing to 2.6 min.", "r²SCAN+U relaxation (18 atoms, 75 k-points, spin-polarised, 7 steps): 23 s on 16 vCPUs (AMD EPYC).", "r²SCAN+U single point with band energies, 4 runs (36 atoms, spin-polarised): from 33 s (24 k-points, bands at 14 k-points) to 2.2 min (96 k-points, bands at 74 k-points) on 16 vCPUs (AMD EPYC), summing to 5.7 min.", "r²SCAN+U+SOC single point with band energies (36 atoms, 24 k-points, bands at 14 k-points): 58 s on 16 vCPUs (AMD EPYC).", "Together these used 2.9 vCPU-hours."]}}